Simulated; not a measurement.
{"formula": "TaPd9Zn2", "space_group": "P4/mmm", "property": "relaxed structure and formation energy", "method": {"name": "r²SCAN", "program": "dft", "known_error": "On alloys and other crystals with few anions or none in our tests, it missed measured formation enthalpies by 0.05 eV per atom and volumes by 1.5% on average. Its competing phases and elements may have used any of our builds. Put on one zero, their energies agreed within 0.13 meV per atom in nine of ten, but about one magnetic run in fifty ended in another state."}, "notes": ["A learned potential took the relaxation's first steps, and DFT finished it. No distortion of lower symmetry was looked for, except any that an order of spins or orbitals brings, so the crystal may be unstable against one.", "The values with spin–orbit coupling rest on a further run, with no atom moved. All the others leave it out.", "The hull is built from a list of measured and predicted phases of these elements, in the same method. Most of those were relaxed by a learned potential and then loosely by DFT, which in a few left the potential's cell as it was.", "In our tests the cohesive energies of 22 transition metals missed by 0.4 eV per atom on average, and a compound carries its elements' errors in proportion.", "The states at the Fermi level are averaged over about 0.1 eV.", "A label such as Pd1 counts that element's sites, in the structure's order.", "The formation energy is relative to bcc Ta, fcc Pd (ferromagnetic in r²SCAN, unlike the real metal; the moments lower that metal by about 10 meV per Pd atom) and hcp Zn.", "Our list of phases has no other structure of this formula, so none was compared."], "structure": {"cell": {"a": 3.908, "c": 11.622}, "sites": [["Ta", "1a", 0, 0, 0], ["Pd", "1c", 0.5, 0.5, 0], ["Pd", "2e", 0, 0.5, 0.5], ["Pd", "2h", 0.5, 0.5, 0.3313], ["Pd", "4i", 0, 0.5, 0.1648], ["Zn", "2g", 0, 0, 0.3406]], "relaxed_in": "r²SCAN", "before_relaxation": {"source": "a calculated one from the Alexandria database", "space_group": "P4/mmm", "cell": {"a": 3.933, "c": 11.814}, "sites": [["Ta", "1a", 0, 0, 0], ["Pd", "1c", 0.5, 0.5, 0], ["Pd", "2e", 0, 0.5, 0.5], ["Pd", "2h", 0.5, 0.5, 0.331], ["Pd", "4i", 0, 0.5, 0.1644], ["Zn", "2g", 0, 0, 0.3398]]}}, "values": {"formation_energy_eV_per_atom": -0.417, "energy_above_hull_meV_per_atom": 36, "cohesive_energy_eV_per_atom": 4.4, "band_gap_eV": 0.0, "states_at_fermi_level_per_eV_per_atom": 0.66, "unenhanced_sommerfeld_coefficient_mJ_per_K2_per_mol_of_atoms": 1.57, "density_g_per_cm3": 11.88, "volume_Å3_per_atom": 14.79, "magnetic_order": "none", "formation_energy_with_spin_orbit_eV_per_atom": -0.416, "band_gap_with_spin_orbit_eV": 0.0, "states_at_fermi_level_with_spin_orbit_per_eV_per_atom": 0.67, "dimensions_of_bonding": 3, "is_polar": false, "nearest_neighbours_Å": {"Pd–Zn": 2.69, "Pd–Pd": 2.74, "Ta–Pd": 2.74}, "neighbours": {"Ta": "12 Pd (8 at 2.74 and 4 at 2.76 Å) [cuboctahedron]", "Pd1": "8 Pd at 2.74 Å and 4 Ta at 2.76 Å [cuboctahedron]", "Pd2": "4 Zn at 2.69 Å and 8 Pd (4 at 2.76 and 4 at 2.77 Å) [cuboctahedron]", "Pd3": "8 Pd (4 at 2.75 and 4 at 2.77 Å) and 4 Zn at 2.77 Å [cuboctahedron]", "Pd4": "2 Ta at 2.74 Å, 8 Pd (2 at 2.74, 2 at 2.75 and 4 at 2.76 Å) and 2 Zn at 2.83 Å [cuboctahedron]", "Zn": "12 Pd (4 at 2.69, 4 at 2.77 and 4 at 2.83 Å) [cuboctahedron]"}, "shortest_distances_of_other_pairs_Å": {"Zn–Zn": 3.71, "Ta–Ta": 3.91, "Ta–Zn": 3.96}, "lowest_mixture_of_other_formulas": [{"formula": "TaPd6Zn", "space_group": "P4/mmm", "share_of_atoms": 0.5, "formation_energy_eV_per_atom": -0.484, "structure_is_by_analogy": true}, {"formula": "Pd2Zn", "space_group": "Pnma", "share_of_atoms": 0.312, "formation_energy_eV_per_atom": -0.48, "structure_is_from": "the Materials Project"}, {"formula": "TaPd8", "space_group": "I4/mmm", "share_of_atoms": 0.188, "formation_energy_eV_per_atom": -0.328, "structure_is_from": "OQMD"}], "energy_above_that_mixture_meV_per_atom": 36}, "notes_on_the_results": {"notes": ["No lower state came from starting with parallel or opposed spins."]}, "run_times": {"relaxation_and_ground_state": ["The learned potential PET-MAD, first guess at the structure, which DFT may not use (12 atoms): 9 s on 4 vCPUs (Intel Xeon).", "r²SCAN single point, 9 runs (12 atoms): from 6 s (196 k-points, light settings) to 21 s (243 k-points, spin-polarised, light settings) on 4 vCPUs (AMD EPYC), summing to 1.7 min.", "r²SCAN single point, 4 runs (spin-polarised, light settings): from 12 s (12 atoms, 243 k-points) to 20 s (24 atoms, 100 k-points) on 16 vCPUs (AMD EPYC), summing to 66 s.", "r²SCAN relaxation (12 atoms, 200 k-points, 4 steps): 11 s on 16 vCPUs (AMD EPYC).", "r²SCAN single point with band energies (12 atoms, 256 k-points, bands at 126 k-points): 11 s on 16 vCPUs (AMD EPYC).", "r²SCAN single point with density of states (12 atoms, 128 k-points, 1,024-point k-mesh for the density of states): 29 s on 4 vCPUs (AMD EPYC).", "r²SCAN+SOC single point with density of states (12 atoms, 128 k-points, 1,024-point k-mesh for the density of states): 32 s on 16 vCPUs (AMD EPYC).", "Together these used 41 vCPU-minutes."]}}